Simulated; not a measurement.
{"material": "amorphous Si₄O₅N₂", "defect": "interstitial N", "method": "These results are calculated by density functional theory, in the hybrid HSE06 unless a key names another functional. The film is modelled by 6 periodic cells, with no surface, which were chosen from 32 for a low energy, a wide gap and few dangling bonds. First learned NEP potentials quenched them from the melt at about 4 K/ps and a chosen density, with springs against gas molecules, and the learned PET-MAD-S 1.6 annealed those. r²SCAN then aged each by keeping whichever of over 100 local disturbances lowered it, and r²SCAN+rVV10 relaxed it to zero stress. Plain r²SCAN then relaxed its atoms once more. Each site is a random hollow of a cell. The film only relaxes about the defect, and isn't melted or annealed with it. The search can move the defect by a bond or more, and to another place at each charge. Our plane-wave PAW DFT code relaxed each charge at fixed volume and spin, first in r²SCAN (500 eV) from distorted starts and from the neighbouring charges' structures, and then in HSE06 (450 eV) from the best of those, at the k-point (¼, ¼, ¼), with Γ too for the band edges. Spin–orbit coupling and zero-point motion are left out. Charged cells have Kumagai and Oba's correction, and vertical levels that of Gake et al., both in our own code, with the film's dielectric constants from perturbation theory in r²SCAN, at Γ in one to three of its cells.", "known_error": "In our tests, mostly on vacancies, H and main-group guests in oxides and nitrides, a site's thermodynamic level in HSE06 moved by 0.05 eV in VASP at the same structures (root mean square), by 0.2 in a cell four times as large, and by 0.2 with 60% more starts, which moved a mean of six sites by 0.1. Most hardly moved, and a few by 1 eV or more. Those starts moved HSE06's vertical levels by 0.4 eV, and formation energies in both HSE06 and r²SCAN by 0.2, apart from two sites in Si₃N₄. Where we compared them, HSE06's gaps of such cells lay from about 1.5 eV under measured ones (SiO₂ and AlN) to about 1 over (Nb₂O₅), so whether a level near an edge is in a real film's gap isn't settled.", "check_against_measurements": "We found no measured level of an identified defect in an amorphous nitride. In HSE06, eleven vertical levels in amorphous oxides were 0.9 eV from measured absorption, photoemission and detrapping energies (root mean square), which misses our bar of 0.6, though an absorption also has the attraction that these leave out. The error in a change was 1.2 eV, against 2.1 for predicting none. HSE06's thermodynamic levels in two silicate glasses failed against redox potentials in melts: under 80% of pairs were in order, and changes were worse than predicting none. A melt compensates each charge and these cells don't, and the errors follow the defect's charge, by about 1 eV for each unit.", "warnings": ["Some of these results are doubtful; see the notes after them."], "definitions": "A level is the Fermi level at which two relaxed charges are equal in energy, whatever barrier lies between them. A vertical level keeps the atoms of its first charge, and has no attraction between electron and hole. Each method's edges are its own highest filled and lowest empty levels of the same cell with nothing added. They can be tail states, and they and the film's own traps can lie on the miscoordinated atoms that a fast quench leaves. U is the level at which a charge gains an electron less that at which it loses one. It is given only at sites where every carrier is on or beside the defect, so its mean needn't be the difference of the mean levels. A carrier counts as spread if under about half of it lies in a sphere of 15 atoms' volume. So small a cell can't hold a shallow, hydrogen-like state. A state with no unpaired electron is spin-restricted. Each method has its own state of each charge, which is the lowest that it found, except that one with a spread carrier has to be 0.7 eV lower to count, and one with a carrier trapped elsewhere 0.5 eV. Charges that weren't tried can be lower, as the film itself can trap further carriers. A bond is any contact within 0.45 Å of the covalent radii's sum that no third atom bridges at over 80°. Formation energies have the Fermi level at the method's own valence edge, and exchange atoms with N₂ molecules. They leave out what the glass itself gained, where undoing the defect shows a gain. An atom's spin or share is that in its Voronoi cell.", "charges_tried": ["+1", "0", "−1", "−2"], "charges_left_out_as_too_large_for_the_cell": ["−3"], "site": "6 of 6", "place_angstrom": [8.34, 0.4, 10.84], "the_host_cells_atoms_by_number_of_bonds_in_r2scan": {"N": {"2": 1, "3": 19}, "O": {"2": 50}, "Si": {"3": 1, "4": 39}}, "structure_before_relaxing_made_from_the_r2scan_host": {"lattice_angstrom": [[11.639, 0.125, -0.219], [0.125, 11.409, -0.137], [-0.219, -0.137, 11.221]], "positions_angstrom": {"N1": [8.12, 10.41, 4.03], "N2": [9.36, 0.56, 6.52], "N3": [5.11, 6.68, 9.82], "N4": [4.92, 9.62, 1.82], "N5": [10.39, 4.58, 4.05], "N6": [7.69, 3.04, 0.42], "N7": [8.94, 5.2, 1.93], "N8": [-0.1, 7.8, 9.24], "N9": [3.77, 2.01, 8.81], "N10": [6.03, 2.82, 7.15], "N11": [2.62, 10.43, 1.35], "N12": [6.72, 1.04, 2.52], "N13": [0.15, 7.5, 0.45], "N14": [10.82, 1.34, 8.37], "N15": [5.14, 2.8, 1.83], "N16": [5.77, 8.65, 4.25], "N17": [9.09, 8.79, 10.3], "N18": [6.52, 9.17, 8.76], "N19": [7.24, 10.09, 6.27], "N20": [10.32, 3.21, 6.05], "O21": [1.63, 0.79, 9.92], "O22": [9.0, 10.52, 8.47], "O23": [10.14, 2.74, 1.54], "O24": [1.78, 6.83, 2.58], "O25": [3.99, 0.15, 11.02], "O26": [11.39, 1.98, 3.76], "O27": [6.8, 8.66, 0.02], "O28": [10.94, 6.97, 2.81], "O29": [6.47, 1.94, 9.36], "O30": [1.51, 8.33, 7.02], "O31": [6.81, 4.61, 9.1], "O32": [7.72, 3.83, 5.15], "O33": [6.71, 7.11, 2.31], "O34": [9.65, 4.24, 10.77], "O35": [1.25, 3.5, 5.06], "O36": [3.26, 4.7, 9.05], "O37": [4.26, 7.05, 2.67], "O38": [3.21, 3.71, 6.64], "O39": [8.88, 7.87, 1.41], "O40": [0.13, 2.66, 10.81], "O41": [3.54, 6.96, 7.78], "O42": [3.2, 2.75, 0.05], "O43": [8.24, 10.43, 1.23], "O44": [1.72, 5.82, 6.23], "O45": [9.09, 5.71, 6.29], "O46": [4.17, 9.08, 10.32], "O47": [1.31, 2.94, 8.44], "O48": [11.62, 4.85, 1.42], "O49": [5.34, 0.11, 7.84], "O50": [7.44, 6.06, 0.03], "O51": [4.67, 9.39, 6.62], "O52": [8.29, 7.85, 5.11], "O53": [3.16, 5.06, 4.18], "O54": [0.12, 10.09, -0.1], "O55": [5.31, 2.63, 4.48], "O56": [4.01, 0.62, 3.23], "O57": [0.45, 9.22, 2.4], "O58": [0.14, 0.42, 1.9], "O59": [3.25, 4.86, 1.61], "O60": [8.62, 7.87, 7.78], "O61": [3.39, 7.6, 5.29], "O62": [9.38, 0.69, 2.84], "O63": [10.71, 7.83, 6.32], "O64": [7.2, 1.27, 5.3], "O65": [5.22, 4.52, -0.13], "O66": [11.38, 10.12, 7.49], "O67": [0.38, 5.12, 10.25], "O68": [3.37, 9.87, 4.19], "O69": [2.34, 6.84, 10.17], "O70": [8.63, 2.96, 8.0], "Si71": [11.46, 4.39, -0.17], "Si72": [0.51, 1.89, 9.44], "Si73": [4.17, 3.78, 0.84], "Si74": [3.1, 5.95, 2.8], "Si75": [10.68, 1.49, 2.4], "Si76": [2.38, 4.53, 5.5], "Si77": [6.56, 2.73, 5.54], "Si78": [10.83, 8.68, 10.42], "Si79": [4.06, 10.2, 0.36], "Si80": [3.13, 1.33, 10.28], "Si81": [7.97, 6.51, 1.48], "Si82": [9.78, 2.12, 7.2], "Si83": [5.96, 10.03, 7.37], "Si84": [7.32, 9.12, 4.83], "Si85": [7.12, 3.17, 8.47], "Si86": [9.25, 4.4, 5.37], "Si87": [10.52, 5.41, 2.57], "Si88": [3.54, 6.28, 9.24], "Si89": [11.34, 3.29, 4.67], "Si90": [5.46, 8.11, 2.62], "Si91": [0.43, 7.6, 2.13], "Si92": [8.14, 11.36, 5.52], "Si93": [6.05, 5.34, 10.33], "Si94": [9.06, 3.79, 0.85], "Si95": [4.32, 8.9, 5.12], "Si96": [8.29, 9.09, 8.79], "Si97": [2.52, 7.18, 6.57], "Si98": [2.87, 3.36, 8.21], "Si99": [8.32, 9.03, 0.45], "Si100": [0.73, 6.69, 10.3], "Si101": [0.03, 8.41, 7.64], "Si102": [8.13, 11.3, 2.59], "Si103": [9.18, 7.32, 6.36], "Si104": [0.88, 10.41, 1.33], "Si105": [5.59, 8.34, 9.97], "Si106": [10.26, 11.23, 7.73], "Si107": [6.69, 2.3, 1.39], "Si108": [5.2, 1.7, 3.16], "Si109": [5.31, 1.65, 8.22], "Si110": [3.7, 10.49, 2.74], "N111": [8.34, 0.4, 10.84]}}, "gap_in_hse06_ev": 5.7, "gap_in_r2scan_ev": 4.69, "levels": [{"charges": "+1/0", "above_valence_edge_in_hse06_ev": 1.68, "below_conduction_edge_in_hse06_ev": 4.02, "above_valence_edge_in_r2scan_ev": 0.95}, {"charges": "0/−1", "above_valence_edge_in_hse06_ev": 3.39, "below_conduction_edge_in_hse06_ev": 2.3, "above_valence_edge_in_r2scan_ev": 2.69}, {"charges": "−1/−2", "above_valence_edge_in_hse06_ev": 3.69, "below_conduction_edge_in_hse06_ev": 2.01, "above_valence_edge_in_r2scan_ev": 2.74}], "vertical_levels": [{"from_charge": "+1", "to_charge": "0", "above_valence_edge_in_hse06_ev": 3.18, "below_conduction_edge_in_hse06_ev": 2.52}, {"from_charge": "0", "to_charge": "+1", "above_valence_edge_in_hse06_ev": 0.09, "below_conduction_edge_in_hse06_ev": 5.61}, {"from_charge": "0", "to_charge": "−1", "above_valence_edge_in_hse06_ev": 5.04, "below_conduction_edge_in_hse06_ev": 0.66}, {"from_charge": "−1", "to_charge": "0", "above_valence_edge_in_hse06_ev": 1.32, "below_conduction_edge_in_hse06_ev": 4.37}], "u_by_charge_in_hse06_ev": {"0": 1.72, "−1": 0.3}, "states_in_hse06": [{"charge": "+1", "unpaired_electrons": 0, "carriers": "on or beside the defect", "lowest_of_the_charges_tried_at_fermi_levels": "below 1.68 eV", "formation_energy_in_hse06_ev": 0.41, "formation_energy_in_r2scan_ev": 1.02, "correction_included_in_hse06_ev": 0.42, "bonds_of_the_added_N": "N at 1.23, Si at 1.80 Å", "N_atoms_that_moved_over_1.2_angstrom_and_may_have_moved_the_defect": 1, "new_bonds_between_anions": ["N4–N111 at 1.23 Å"], "unpaired_electrons_tried_in_either_method": [0, 2], "starts": {"HSE06": 2, "r²SCAN": 30}, "largest_force_ev_per_angstrom": 0.022, "relaxed_positions_of_atoms_that_moved_over_0.15_angstrom": {"N4": [4.75, 9.67, 1.66], "N7": [9.1, 5.13, 1.86], "N16": [5.81, 8.5, 4.39], "N20": [10.18, 3.16, 6.03], "O24": [1.97, 6.91, 2.47], "O28": [11.09, 6.88, 2.81], "O33": [6.94, 6.64, 2.71], "O35": [1.13, 3.34, 5.43], "O37": [4.42, 6.47, 3.1], "O50": [7.35, 6.08, 0.16], "O53": [2.77, 4.82, 4.11], "Si74": [3.02, 5.74, 2.82], "Si76": [2.23, 4.47, 5.58], "Si79": [3.91, 10.32, 0.14], "Si81": [8.06, 6.39, 1.56], "Si90": [5.63, 7.47, 3.05], "N111": [4.82, -3.04, 13.01]}}, {"charge": "0", "unpaired_electrons": 1, "carriers": "on or beside the defect", "lowest_of_the_charges_tried_at_fermi_levels": "above 1.68 eV and below 3.39 eV", "formation_energy_in_hse06_ev": 2.09, "formation_energy_in_r2scan_ev": 1.96, "bonds_of_the_added_N": "N at 1.35, Si at 1.76, Si at 1.79 Å", "N_atoms_that_moved_over_1.2_angstrom_and_may_have_moved_the_defect": 1, "new_bonds_between_anions": ["N4–N111 at 1.36 Å"], "atoms_with_most_spin": [{"atom": "N4", "spin": 0.61, "from_the_added_atom_angstrom": 1.4, "bonds": "N at 1.35, Si at 1.72 Å"}, {"atom": "N111", "spin": 0.27}], "unpaired_electrons_tried_in_either_method": [1, 3], "starts": {"HSE06": 3, "r²SCAN": 40}, "largest_force_ev_per_angstrom": 0.018, "relaxed_positions_of_atoms_that_moved_over_0.15_angstrom": {"N4": [5.04, 8.51, 1.68], "N7": [9.1, 5.14, 1.87], "N16": [5.82, 8.47, 4.39], "N20": [10.16, 3.16, 6.03], "O24": [1.99, 6.91, 2.49], "O28": [11.12, 6.88, 2.81], "O33": [6.91, 6.64, 2.68], "O35": [1.1, 3.34, 5.45], "O37": [4.47, 6.39, 3.17], "O53": [2.73, 4.79, 4.09], "Si74": [3.05, 5.75, 2.83], "Si76": [2.22, 4.46, 5.57], "Si79": [4.0, 10.32, 0.22], "Si81": [8.04, 6.4, 1.56], "Si90": [5.59, 7.51, 2.97], "N111": [4.59, -1.68, 13.04]}}, {"charge": "−1", "unpaired_electrons": 0, "carriers": "on or beside the defect", "lowest_of_the_charges_tried_at_fermi_levels": "above 3.39 eV and below 3.69 eV", "formation_energy_in_hse06_ev": 5.49, "formation_energy_in_r2scan_ev": 4.65, "correction_included_in_hse06_ev": 0.3, "bonds_of_the_added_N": "N at 1.56, Si at 1.69, Si at 1.95 Å", "N_atoms_that_moved_over_1.2_angstrom_and_may_have_moved_the_defect": 1, "new_bonds_between_anions": ["N4–N111 at 1.56 Å"], "other_minima": [{"uncorrected_energy_over_this_in_hse06_ev": 0.74, "unpaired_electrons": 0}, {"uncorrected_energy_over_this_in_hse06_ev": 0.85, "unpaired_electrons": 2}], "unpaired_electrons_tried_in_either_method": [0, 2], "starts": {"HSE06": 3, "r²SCAN": 35}, "largest_force_ev_per_angstrom": 0.042, "relaxed_positions_of_atoms_that_moved_over_0.15_angstrom": {"N4": [5.2, 10.17, 1.6], "N16": [5.83, 8.45, 4.4], "N20": [10.14, 3.17, 6.02], "O24": [1.95, 6.88, 2.51], "O25": [3.98, 0.23, 10.82], "O28": [11.08, 6.91, 2.81], "O33": [6.81, 6.82, 2.5], "O35": [1.08, 3.38, 5.42], "O37": [4.46, 6.44, 3.13], "O53": [2.77, 4.79, 4.09], "O68": [3.58, 10.0, 4.23], "Si74": [3.06, 5.76, 2.82], "Si76": [2.22, 4.48, 5.55], "Si79": [4.09, 10.36, 0.27], "Si90": [5.47, 7.67, 2.87], "Si110": [3.85, 10.43, 2.67], "N111": [4.25, -2.76, 13.31]}}, {"charge": "−2", "unpaired_electrons": 1, "carriers": "on or beside the defect", "lowest_of_the_charges_tried_at_fermi_levels": "above 3.69 eV", "formation_energy_in_hse06_ev": 9.18, "formation_energy_in_r2scan_ev": 7.39, "correction_included_in_hse06_ev": 1.22, "bonds_of_the_added_N": "Si at 1.74, Si at 1.80 Å", "N_atoms_that_moved_over_1.2_angstrom_and_may_have_moved_the_defect": 1, "atoms_with_most_spin": [{"atom": "N111", "spin": 0.83}], "other_minima": [{"uncorrected_energy_over_this_in_hse06_ev": 1.62, "unpaired_electrons": 1, "carriers": "some trapped elsewhere in the film"}], "unpaired_electrons_tried_in_either_method": [1], "starts": {"HSE06": 2, "r²SCAN": 28}, "largest_force_ev_per_angstrom": 0.025, "relaxed_positions_of_atoms_that_moved_over_0.15_angstrom": {"N3": [5.12, 6.56, 9.69], "N4": [5.19, 9.47, 1.94], "N6": [7.87, 2.57, 0.02], "N7": [8.89, 4.89, 1.92], "N8": [0.01, 7.97, 9.27], "N9": [3.6, 2.01, 8.62], "N10": [5.69, 2.82, 6.91], "N11": [3.01, 10.58, 1.4], "N12": [7.15, 1.01, 2.36], "N15": [5.39, 2.5, 1.45], "N16": [5.84, 8.53, 4.4], "N17": [9.26, 8.93, 10.38], "N20": [10.15, 3.27, 6.15], "O21": [1.44, 0.8, 9.7], "O23": [10.12, 2.45, 1.57], "O24": [1.96, 6.65, 2.35], "O25": [3.68, -0.12, 10.42], "O26": [11.1, 1.89, 3.91], "O27": [7.03, 8.22, -0.14], "O28": [11.09, 6.86, 2.73], "O29": [6.15, 1.9, 9.39], "O31": [6.97, 4.47, 9.43], "O32": [7.64, 3.96, 5.23], "O33": [7.02, 7.17, 2.56], "O34": [9.56, 4.08, 10.79], "O35": [1.06, 3.55, 4.94], "O36": [3.11, 4.7, 8.85], "O37": [4.51, 6.81, 2.66], "O38": [3.02, 3.68, 6.49], "O39": [9.01, 7.31, 1.07], "O42": [3.14, 2.49, 0.0], "O43": [8.23, 9.85, 1.51], "O44": [1.66, 5.89, 6.1], "O46": [4.38, 8.94, 10.52], "O47": [1.15, 3.02, 8.31], "O50": [6.83, 5.65, 0.53], "O52": [8.38, 7.93, 5.23], "O54": [0.39, 10.16, 0.06], "O55": [5.58, 2.87, 4.09], "O56": [4.56, 0.56, 3.29], "O57": [0.86, 9.12, 2.42], "O58": [0.52, 0.42, 2.14], "O59": [3.47, 4.56, 1.64], "O60": [8.72, 7.91, 7.9], "O62": [9.72, 0.11, 2.57], "O65": [4.95, 4.28, -0.47], "O67": [0.17, 5.22, 10.21], "O68": [3.57, 9.98, 4.23], "O70": [8.47, 2.73, 8.33], "Si72": [0.41, 1.96, 9.32], "Si73": [4.22, 3.46, 0.71], "Si74": [3.28, 5.77, 2.7], "Si75": [10.8, 1.26, 2.45], "Si76": [2.24, 4.54, 5.39], "Si78": [11.0, 8.84, 10.5], "Si79": [4.58, 10.41, 0.29], "Si80": [2.98, 1.23, 10.02], "Si81": [7.89, 6.23, 1.56], "Si82": [9.58, 2.15, 7.29], "Si85": [7.4, 2.9, 9.55], "Si86": [9.14, 4.48, 5.44], "Si89": [11.15, 3.27, 4.73], "Si90": [5.62, 8.02, 2.74], "Si91": [0.63, 7.52, 2.1], "Si93": [5.88, 5.19, 10.38], "Si94": [9.06, 3.48, 0.86], "Si98": [2.74, 3.35, 8.05], "Si99": [8.45, 8.69, 0.45], "Si102": [8.29, 11.08, 2.56], "Si104": [1.29, 10.43, 1.44], "Si105": [5.68, 8.21, 9.95], "Si107": [6.63, 1.5, 0.74], "Si108": [5.65, 1.72, 2.96], "Si109": [5.21, 1.76, 8.04], "Si110": [4.08, 10.5, 2.77], "N111": [5.76, -0.18, 11.5]}}], "notes_on_the_results": {"warnings": ["HSE06 often shares a hole between two O in silica, as at five of our six sites of Al there, where spin resonance finds it on one."]}}